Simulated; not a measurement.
{"material": "A free film of monoclinic (P2₁/c) ZrO2 with (-111) faces, 2 layers of cations thick, at its crystal's own lattice, with 4 × (O replaced by 2 F) on each face of the cell", "series": ["A free film of monoclinic (P2₁/c) ZrO2 with (-111) faces, 2 layers of cations thick, at its crystal's own lattice, with both faces ended alike. What changes is the ending.", "A free film of monoclinic (P2₁/c) ZrO2 with (-111) faces, at its crystal's own lattice, with 4 × (O replaced by 2 F) on each face of the cell. What changes is the thickness.", "A free film of a compound in the phase monoclinic (P2₁/c) with (-111) faces, 2 layers of cations thick, at its crystal's own lattice, with 4 × (O replaced by 2 F) on each face of the cell. What changes is the compound.", "A free film of ZrO2 with faces that come from the fluorite cube's {111}, 2 layers of cations thick, at its crystal's own lattice, with 4 × (O replaced by 2 F) on each face of the cell. What changes is the phase and its face."], "method": "Plane-wave PAW DFT in VASP 6.6.1, with static nuclei and a 600 eV cutoff, on a neutral periodic film of Zr8F16O8 with 14 Å of vacuum and a dipole correction. It was cut from the crystal's r²SCAN+rVV10 structure (indexed on a cell of 5.130, 5.234 and 5.291 Å at 90.0°, 99.1° and 90.0°), with a face of 6.760 × 7.328 Å at 63.6°. Energies are on a 1×2 k-mesh that is shifted off Γ. Levels are on a 2×2 one with Γ, which can miss a band's edge, and so are HSE06's energies, as differences from r²SCAN+rVV10's. One-shot HSE06 is HSE06's energy and levels on r²SCAN+rVV10's orbitals, without self-consistency. There is no vibrational energy, substrate or electrode. The learned potential PET-MAD, with an electrostatic term of ours, relaxed 699 arrangements of a face on 1 cut of the crystal, with the inside held, and then 52 whole films. It also relaxed 6 starts made from the forms that like films take at another thickness or strain, in a smaller cell or in a like compound. This film comes from such a start. With steps from PET-MAD, r²SCAN+rVV10 relaxed 8 structures, and this is the lowest that keeps the phase. The others ended +0.06, +0.26, +0.47, +0.47, +0.62, +0.74 and +0.76 eV from it. No larger cell was searched, and no other phase unless this film or a like one fell into it. Every atom was free, with no symmetry. The other functionals' values are single points on that structure and on its crystal's. By our own marks, a film keeps its phase if at most a twentieth of its middle layers' bonds break, as few are new, and as vectors they lie within 0.42 Å of the crystal's on average. A bond that moves by over 1.2 Å counts as broken.", "known_errors": ["We have no measured energy for this sort of ending.", "The crystals' ionisation energies in HSE06, one-shot or self-consistent, against 9 from photoemission on oxides and GaN: 7% off on average (our mark is 10%), and 3 are too large in size; the changes between them are 71% off (mark 50%), and 24 of 27 go the right way. This missed our marks.", "A search with twice the effort, from another seed, found a lower form, by over 0.02 J/m², in 3 of 34 films with an ending or moved ions that keep their phase. The largest gain was 0.09 J/m², or 8% of their mean surface energy.", "The records give the forms so found, but a film with no such start may have missed as much.", "In PBEsol, Quantum ESPRESSO's energies for each area differ from VASP's by 1.1% on average, in 82 of our bare films.", "On average over the 319 of our bare ZrO2 films that had both, one-shot HSE06 differs from self-consistent HSE06 by 0.2% in the energy for each area, +0.05 eV (+0.6%) in the ionisation energy and +0.12 eV (+2.4%) in the gap."], "thickness_at_the_crystal's_density_nm": 0.63, "r²SCAN+rVV10_phase": "Of the 28 bonds that its middle has as cut, it has broken 0, and it has made 0 new. As vectors they lie 0.15 Å from the crystal's. The coordination there is 6.4. So it keeps its phase.", "energies": {"about": "The film's energy over that of its crystal and the gases, for the area of its two faces, so it's their mean. The cell takes up 16 HF and gives off 8 H2O, as free molecules at 0 K.", "surface_energy_J_per_m2": {"r²SCAN+rVV10": -1.157, "r²SCAN": -1.293, "PBEsol": -1.071, "LDA": -1.189, "one-shot HSE06": -1.138, "HSE06": -1.146}, "the_compound's_usual_phase": "monoclinic (P2₁/c)", "the_film's_energy_over_that_phase's_crystal_and_the_gases_meV_per_cation": {"r²SCAN+rVV10": -801.0, "r²SCAN": -895.3, "PBEsol": -741.6, "LDA": -823.5, "one-shot HSE06": -788.4, "HSE06": -793.5}, "coverage": "9.01 × (O replaced by 2 F) per nm²", "energy_of_the_change_from_the_bare_film_eV": {"for": "each (O replaced by 2 F)", "r²SCAN+rVV10": -1.716, "r²SCAN": -1.665, "PBEsol": -1.473, "LDA": -1.701, "one-shot HSE06": -1.492, "HSE06": -1.497, "methods_agree_on_the_sign": "yes"}}, "r²SCAN+rVV10_stress": {"about": "The film's stress beyond its crystal's, as the mean of its two faces. It's positive where a face would shrink, and x is along the cell's first axis.", "surface_stress_N_per_m": {"xx": 0.46, "yy": -0.15, "xy": 0.15}}, "levels_eV": {"the_top's_vacuum_over_the_bottom's": {"r²SCAN+rVV10": 0.11, "r²SCAN": 0.11, "PBEsol": 0.08, "LDA": 0.08, "HSE06": 0.13}, "about_the_edges": "Against the vacuum beside each face. The film's own edges are its last filled and first empty levels, wherever in the film they lie. The crystal's edges are those of the bulk, placed by the mean potential at the middle layers' cations, so they leave out surface states and confinement.", "the_film's_own_edges": {"r²SCAN+rVV10": {"top": {"ionisation_energy": 10.23, "electron_affinity": 5.13}, "bottom": {"ionisation_energy": 10.12, "electron_affinity": 5.02}, "gap": 5.09}, "one-shot HSE06": {"top": {"ionisation_energy": 10.99, "electron_affinity": 4.64}, "bottom": {"ionisation_energy": 10.89, "electron_affinity": 4.53}, "gap": 6.35}, "HSE06": {"top": {"ionisation_energy": 11.16, "electron_affinity": 4.9}, "bottom": {"ionisation_energy": 11.03, "electron_affinity": 4.77}, "gap": 6.26}}, "the_crystal's_edges": {"r²SCAN+rVV10": {"top": {"ionisation_energy": 9.96, "electron_affinity": 5.82}, "bottom": {"ionisation_energy": 9.85, "electron_affinity": 5.71}, "gap": 4.15}, "one-shot HSE06": {"top": {"ionisation_energy": 10.69, "electron_affinity": 5.38}, "bottom": {"ionisation_energy": 10.59, "electron_affinity": 5.27}, "gap": 5.31}, "HSE06": {"top": {"ionisation_energy": 10.87, "electron_affinity": 5.65}, "bottom": {"ionisation_energy": 10.74, "electron_affinity": 5.52}, "gap": 5.22}}, "change_in_the_crystal's_ionisation_energy_from_the_bare_film_as_the_faces'_mean": {"r²SCAN+rVV10": 2.94, "one-shot HSE06": 2.93, "HSE06": 3.13, "methods_agree_on_the_sign": "yes"}}, "r²SCAN+rVV10_structure": {"about": "Coordinations are Hoppe's effective ones, with their weighted bond lengths. An anion's charge is Bader's, with its hydrogens'. A face's anions are those down to 1.2 Å under its outer layer of cations.", "space_group_within_0.05_A": "P1", "its_cut_leaves_two_like_faces": false, "the_crystal": {"coordination": 6.7, "bond_A": 2.143, "bader_charge_e": 2.68, "anions": ["4 O on 3 cations at 2.10 Å, -1.31 e", "4 O on 4 cations at 2.21 Å, -1.36 e"]}, "layers_of_cations_from_the_top": {"coordination": [6.2, 6.6], "bond_A": [2.086, 2.11], "bader_charge_e": [2.76, 2.76]}, "each_face's_anions_and_any_foreign_ones_inside": {"top": ["3 F on 1 cation at 1.88 Å, -0.65 e", "4 F on 2 cations at 2.12 Å, -0.74 e", "1 F on 3 cations at 2.27 Å, -0.77 e", "1 O on 3 cations at 2.10 Å, -1.31 e", "1 O on 4 cations at 2.20 Å, -1.35 e"], "bottom": ["2 F on 1 cation at 1.88 Å, -0.65 e", "5 F on 2 cations at 2.14 Å, -0.74 e", "1 F on 3 cations at 2.22 Å, -0.77 e", "2 O on 3 cations at 2.10 Å, -1.28 e", "1 O on 4 cations at 2.21 Å, -1.34 e"]}, "cell_A": [[6.76, 0.0, 0.0], [3.255, 6.566, 0.0], [0.0, 0.0, 23.5]], "fractional_positions": {"F": "0.9393 0.7749 0.7017; 0.3527 0.9315 0.6889; 0.7056 0.3573 0.6674; 0.0676 0.4377 0.6373; 0.3065 0.6404 0.6214; 0.6321 0.9902 0.6192; 0.2623 0.1643 0.5667; 0.6086 0.3138 0.5554; 0.5787 0.5415 0.4443; 0.9195 0.6669 0.4287; 0.3817 0.9439 0.4054; 0.0556 0.2752 0.4000; 0.7175 0.2041 0.3818; 0.2213 0.7096 0.3763; 0.8993 0.9370 0.3017; 0.2108 0.0875 0.2983", "Zr": "0.9550 0.7573 0.6217; 0.3868 0.8792 0.6102; 0.8793 0.3116 0.6013; 0.7267 0.6879 0.4975; 0.2466 0.1350 0.4737; 0.6996 0.2187 0.4691; 0.2121 0.6765 0.4654; 0.0576 0.0173 0.3540", "O": "0.0296 0.0032 0.6050; 0.7056 0.6492 0.5869; 0.0141 0.6889 0.5313; 0.3722 0.8155 0.5152; 0.9161 0.3401 0.5075; 0.6102 0.9970 0.4892; 0.3433 0.3619 0.4633; 0.0163 0.9928 0.4520"}}, "notes_on_the_results": {"doubts": ["It lies on another cut of the crystal than the one that breaks the fewest bonds, on which it ended higher or left its phase. Its cut leaves part of a rumpled layer on each face, so each of its layers here joins parts of two. Like films may lie on either cut, and a difference between them can be mainly due to that.", "The bare film that its change counts from lies on another cut of the crystal, so that change includes rearranging the film from one cut to the other."]}, "run_times": ["a crystal's r²SCAN+rVV10 relaxation in VASP, with steps from PET-MAD, 10 runs (12 to 24 atoms): 274 to 1,537 s each on 16 vCPUs (AMD EPYC, Intel Xeon).", "a search of the faces with the learned potential PET-MAD, 5 runs (24 to 32 atoms): 94 to 198 s each on 16 vCPUs (AMD EPYC, Intel Xeon).", "a film's r²SCAN+rVV10 relaxation in VASP, with steps from PET-MAD (24 atoms): 423 s on 8 vCPUs (Intel Xeon).", "a film's r²SCAN+rVV10 relaxation in VASP, with steps from PET-MAD, 8 runs (32 atoms): 260 to 1,486 s each on 16 vCPUs (AMD EPYC, Intel Xeon).", "relaxations with the learned potential PET-MAD, 5 runs (24 to 32 atoms): 19 to 42 s each on 8 vCPUs (AMD EPYC, Intel Xeon).", "a film's single points in VASP, in r²SCAN+rVV10, r²SCAN, PBEsol and the LDA, with Bader's charges by critic2 (32 atoms): 355 s on 16 vCPUs (Intel Xeon).", "a film's one-shot HSE06 single point in VASP, after one in r²SCAN+rVV10, 2 runs (24 to 32 atoms): 241 to 597 s each on 16 vCPUs (AMD EPYC).", "a film's HSE06 single point in VASP, after one in r²SCAN+rVV10 (32 atoms): 2,066 s on 32 vCPUs (AMD EPYC).", "a crystal's single points in VASP, in r²SCAN+rVV10, r²SCAN, PBEsol and the LDA, with Bader's charges by critic2 (12 atoms): 253 s on 8 vCPUs (AMD EPYC).", "a crystal's one-shot HSE06 single point in VASP, after one in r²SCAN+rVV10, 2 runs (12 atoms): 197 to 276 s each on 8 vCPUs (AMD EPYC).", "a crystal's HSE06 single point in VASP, after one in r²SCAN+rVV10, 2 runs (12 atoms): 1,028 to 1,148 s each on 32 vCPUs (AMD EPYC).", "a crystal's single points in VASP, in r²SCAN+rVV10, r²SCAN, PBEsol and the LDA, with Bader's charges by critic2 (12 atoms): 179 s on 16 vCPUs (AMD EPYC).", "a film's single points in VASP, in r²SCAN+rVV10, r²SCAN, PBEsol and the LDA, with Bader's charges by critic2 (24 atoms): 558 s on 8 vCPUs (AMD EPYC).", "a film's r²SCAN+rVV10 single point in VASP, as a triplet (24 atoms): 642 s on 8 vCPUs (AMD EPYC).", "a film's HSE06 single point in VASP, after one in r²SCAN+rVV10 (24 atoms): 1,274 s on 16 vCPUs (AMD EPYC).", "a crystal's r²SCAN+rVV10 relaxation in VASP, with steps from PET-MAD, 2 runs (12 atoms): 330 to 446 s each on 8 vCPUs (Intel Xeon).", "a molecule's r²SCAN+rVV10 relaxation in VASP, and its single points in the other functionals, 2 runs (2 to 3 atoms): 457 to 496 s each on 16 vCPUs (AMD EPYC)."]}